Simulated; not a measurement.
{"title": "Co-reactant's ligand exchange, on α-cristobalite SiO₂(101) with 4.9 single silanols per nm²: first SiMe₂(NMe₂)₂ binds at O–H and loses NMe₂ as HNMe₂; and in this step HCOOH replaces the grafted group's NMe₂ with O₂CH, releasing HNMe₂", "sort": "co-reactant's ligand exchange", "process": "Steps of this sort occur in a co-reactant's half-cycle of atomic layer deposition. These molecules and this surface are one of many combinations that were calculated for comparison, and need not be a working process.", "equation": "O–SiMe₂(NMe₂)* + HCOOH → O–SiMe₂(O₂CH)* + HNMe₂", "notation": "A star marks what is bound to the surface. The atoms before a grafted atom count the surface's hydrogens that its ligands have taken, and it may be bonded to more. Me is methyl and NMe₂ is dimethylamido.", "surface": "α-cristobalite SiO₂(101) with 4.9 single silanols per nm², carrying the product of O–H* + SiMe₂(NMe₂)₂ → O–SiMe₂(NMe₂)* + HNMe₂. Its Si atom is bonded to one O of the face's own", "molecules": ["SiMe₂(NMe₂)₂, bis(dimethylamino)dimethylsilane", "HCOOH, formic acid", "HNMe₂, dimethylamine"], "series": [{"series": "on α-cristobalite SiO₂(101) with 4.9 single silanols per nm²: first a precursor of Si binds at O–H and loses NMe₂ as HNMe₂; and in this step HCOOH replaces the grafted group's NMe₂ with O₂CH, releasing HNMe₂", "what_changes": "the rest of the precursor", "here": "SiMe₂(NMe₂)₂"}, {"series": "on α-cristobalite SiO₂(101) with 4.9 single silanols per nm²: first SiMe₂(NMe₂)₂ binds at O–H and loses NMe₂ as HNMe₂; and in this step HY replaces the grafted group's NMe₂ with Y, releasing HNMe₂", "what_changes": "the molecule HY", "here": "HCOOH"}], "method": {"slab": "The slab was cut from the bulk crystal, with two sheets of tetrahedra. Its lowest layers are held at the bulk's places, and their cut bonds are capped with H. Its top was annealed with the learned potential PET-MAD-S 1.6, and r²SCAN+rVV10 then chose among several forms. The cell has r²SCAN+rVV10's own lattice constants. For this record DFT relaxed all but the 40 held atoms of the slab's 129 (Si₃₃C₄H₂₇NO₆₄), in a periodic cell of 12.86 by 12.86 Å at 99° (1.63 nm²) that is 27.5 Å high.", "dft": "Plane-wave PAW DFT in our DFT code, with a cutoff of 540 eV (around which the plane waves fade out), the Γ point alone, Gaussian smearing of 0.01 eV and a dipole correction. Each gas is one molecule in a box, at the same cutoff. Structures were converged on r²SCAN+rVV10's own forces, to 0.03 eV/Å unless a doubt says otherwise, by our optimiser, in which a learned potential only chooses the next point. Each energy is then a single point with a search for lower electronic states, magnetic ones included. The values in HSE06-D3(BJ), rev-vdW-DF2, RPBE and ωB97M-V are such single points on r²SCAN+rVV10's structures, and not those methods' own minima or saddles. RPBE has no dispersion term, so can put a state that dispersion binds, as it does a large adsorbed molecule, far too high.", "search": "Paths were searched with the potential PET-MAD (PET-MAD-S 1.6, learned from r²SCAN without spin), with D3(BJ) added. From 2 choices of reacting atoms it relaxed 239 poses with the bonds half made, tried to climb from 26 of them to saddles, and drove the bonds from 20 other starts, and found 27 paths, repeats included. The choices were of these sorts: at the grafted Si, with the molecule's hydrogen going straight to the NMe₂; at the grafted Si, with the acid's other oxygen binding. A second learned potential made 140 further searches for saddles and relaxed 200 poses of the adsorbed gas. 6 of the lowest paths were then tried in DFT. The record gives one that runs downhill from the gas if there is one, and otherwise the lowest, preferring those without side reactions. Each saddle has a negative curvature in DFT, and was followed down on both sides. A lower path, or another reaction altogether, may exist. Any barrier between the gas and the path's start wasn't searched for in DFT.", "clusters": "A value “on a cluster” is the slab's in ωB97M-V, plus the named method's less ωB97M-V's on C5H15NO3Si, which is cut from each structure around the reacting atoms, with H on its 1 cut bonds. A gas is its own cluster. Those runs are our DFT code's, all-electron and scalar-relativistic, with the functionals in x2c-TZVPPall with added diffuse functions, and with no counterpoise correction. CCSD(T) is on restricted Hartree–Fock orbitals, with a frozen core and frozen natural orbitals, in x2c-TZVPPall, and MP2 adds the step to x2c-QZVPPall with diffuse functions, without extrapolating. Whatever the cluster leaves out, such as most of a molecule's binding by dispersion, stays the hybrid's. As a test of the cut, the change from r²SCAN+rVV10 to ωB97M-V in the reaction energy differs by 0.04 eV between cluster and slab, or 9% of that value.", "zero_point_terms": "They are harmonic, from the vibrations of 11 atoms at and around the reacting bonds, with all the others held. Each is for r²SCAN+rVV10's own states, and needn't suit a method whose value is between others. None is given for a value whose free molecule isn't wholly among those atoms. ", "warnings": "The optimiser's points go through the program's interface for dynamics, which can warn of a trajectory's energy whenever the search jumps to an unrelated structure. A real change of electronic state at a given structure shows against its single point, and is then listed as a doubt."}, "known_errors": ["This sort of step missed our check against measurements. Against 4 measured apparent activation energies, of silanes with silica's OH and of water with Al–CH₃, with zero-point terms added, r²SCAN+rVV10 was off by 0.27 eV on average (31% of their mean size), and too low in 2. On the same structures the error was 0.26 eV (30%) in HSE06-D3(BJ), 0.28 eV (33%) in rev-vdW-DF2, 0.48 eV (56%) in RPBE. Of 5 differences over 0.3 eV between those cases, r²SCAN+rVV10 had the right sign in 3, and was off by 0.45 eV (55%) on average. One reference was measured in supercritical CO₂, and one is our slope through two measured rates. No barrier of a metal precursor, or on a nitride, was checked. As a rough test of energies, one molecule's ligand exchanges in r²SCAN+rVV10 released this share of a whole cycle's measured heat, which includes the film's condensation: 72% for Al₂O₃.", "In 97 random steps of this kind, searched with one potential, a second search with twice the tries found a path more than 0.1 eV lower, or one with no barrier, in 16, where barriers averaged 0.9 eV. Three slower ones hadn't ended, and neither search can find a mechanism that wasn't among its routes.", "On our structures, mostly of non-metals, VASP's single points repeated 133 of r²SCAN+rVV10's barriers to 0.008 eV on average (1% of their mean size), and 159 reaction energies to 0.012 eV (1%). A finer k-mesh moved such values by under 0.01 eV on average (under 1%), and by 0.17 eV at most.", "Energies are electronic ones, extrapolated to no smearing, with no zero-point, thermal or entropy terms and no spin–orbit coupling. They hold for this slab and coverage, and the slab's size wasn't varied for this case."], "doubts": ["Some of these results are doubtful; see the notes after them."], "reacting_bonds": {"site_and_mechanism": "at the grafted Si, with the acid's other oxygen binding", "bonds_to_form": ["H133–N122", "Si112–O132"], "bonds_to_break": ["O130–H133"], "bonds_free_to_break_or_stay": ["Si112–N122"]}, "outcome": "Two saddles were found on the path.", "values": [{"quantity": "barrier", "definition": "The energy of saddle 2 less that of the path's start. It's the path's largest rise from a minimum to a later saddle.", "eV": null}, {"quantity": "saddle's energy from the gas", "definition": "The energy of saddle 2 less that of the reactants apart. It's negative where the saddle lies below the gas's level.", "eV": {"r²SCAN+rVV10": 0.08, "CCSD(T) on a cluster": 0.07, "HSE06-D3(BJ)": 0.18, "rev-vdW-DF2": 0.19, "RPBE": 0.75, "ωB97M-V": 0.05}, "agreement": "The slab's 4 methods with dispersion agree on the sign, and span 0.14 eV. RPBE, without dispersion, has the same sign as r²SCAN+rVV10."}, {"quantity": "reverse barrier", "definition": "The energy of saddle 2 less that of the path's end. It's the largest such rise on the way back from the path's end.", "eV": {"r²SCAN+rVV10": 0.84, "CCSD(T) on a cluster": 0.84, "HSE06-D3(BJ)": 0.91, "rev-vdW-DF2": 0.8, "RPBE": 0.89, "ωB97M-V": 0.85}, "agreement": "The slab's 4 methods with dispersion span 0.11 eV, or 13% of r²SCAN+rVV10's value.", "zero_point_term_to_add_eV": {"r²SCAN+rVV10": 0.01}}, {"quantity": "largest rise", "definition": "Each method's own largest rise from one state to a later one, between the reactants and the products, among the states that it calculated. In r²SCAN+rVV10 it's from the path's start to saddle 2.", "eV": null}, {"quantity": "adsorption energy", "definition": "The energy of the path's start less that of the reactants apart. It's negative where the gas binds, before it reacts. Only places near the reacting sites were searched.", "eV": null}, {"quantity": "reaction energy", "definition": "The energy of the products apart less that of the reactants apart. It's negative where the step releases energy. The surface after was relaxed from this path's end, and may not be in its lowest form.", "eV": {"r²SCAN+rVV10": -0.46, "CCSD(T) on a cluster": -0.48, "HSE06-D3(BJ)": -0.45, "rev-vdW-DF2": -0.38, "RPBE": -0.57, "ωB97M-V": -0.49}, "agreement": "The slab's 4 methods with dispersion agree on the sign, and span 0.11 eV, or 24% of r²SCAN+rVV10's value. RPBE, without dispersion, has the same sign as r²SCAN+rVV10."}, {"quantity": "reaction energy before anything leaves", "definition": "The energy of the path's end less that of the reactants apart.", "eV": {"r²SCAN+rVV10": -0.76, "CCSD(T) on a cluster": -0.78, "HSE06-D3(BJ)": -0.73, "rev-vdW-DF2": -0.62, "RPBE": -0.14, "ωB97M-V": -0.8}, "agreement": "The slab's 4 methods with dispersion agree on the sign, and span 0.18 eV, or 24% of r²SCAN+rVV10's value. RPBE, without dispersion, has the same sign as r²SCAN+rVV10."}, {"quantity": "desorption energy of what leaves", "definition": "The energy of the products apart less that of the path's end. It includes the surface's relaxation afterwards, and no barrier to it was searched for.", "eV": {"r²SCAN+rVV10": 0.3, "CCSD(T) on a cluster": 0.3, "HSE06-D3(BJ)": 0.28, "rev-vdW-DF2": 0.24, "RPBE": -0.43, "ωB97M-V": 0.31}, "agreement": "The slab's 4 methods with dispersion agree on the sign, and span 0.07 eV, or 23% of r²SCAN+rVV10's value. RPBE, without dispersion, has the opposite sign to r²SCAN+rVV10."}], "notes": ["A separate search over sites and conformers found no product of this equation alone that lies more than 0.05 eV below this path's.", "The first search's path had its top at +0.08 eV from the reactants apart in r²SCAN+rVV10, and a saddle at which none of the step's bonds was clearly changing. So the search was repeated from another seed. That gave a path whose saddles and end reach +0.08 eV, and whose last energy, with any further reactions, is -0.46 eV. It was less sound or not clearly better, so this record gives the first. The first's last energy is -0.46 eV.", "No rate is given, since the barrier or the vibrations that were calculated don't support one."], "states": {"about": "All of these are r²SCAN+rVV10's, unless a key names another method. An atom's number is its place in the cell, and a bonded neighbour is any atom within about 1.3 times the sum of the covalent radii, which at a saddle can be a mere contact. Energies count from the surface before the step, with any arriving gas far away. An imaginary wavenumber is from DFT's curvature along a direction that the optimiser's model gave, so its size is a lower limit. Stiff vibrations are the harmonic ones above 1300 cm⁻¹, of the atoms around the reacting bonds alone. A slab's gap and edges are those of the whole thin slab at its k-points, surface states and underside included, so they aren't the material's own. Where a molecule has no bound empty level, its LUMO is a state of its box. The dipole is the whole cell's, and is positive where its positive end is on top.", "in_order": [{"state": "the surface before the step", "is": "a minimum", "lengths_Å": {"Si112–N122": 1.76}, "bonded_neighbours_Å": {"Si112": "O105 1.64, N122 1.76, C113 1.85, C117 1.85", "N122": "C121 1.47, C123 1.47, Si112 1.76"}, "bader_charges_e": {"Si112": 3.11, "N122": -1.48}, "gap_eV": {"r²SCAN+rVV10": 5.12, "HSE06-D3(BJ)": 5.95}, "band_edges_from_the_vacuum_eV": {"r²SCAN+rVV10": {"highest_filled": -6.12, "lowest_empty": -1.0}, "HSE06-D3(BJ)": {"highest_filled": -6.81, "lowest_empty": -0.86}}, "dipole_e_Å": 0.48}, {"state": "the arriving gas", "is": "a molecule of CH₂O₂", "lengths_Å": {"O130–H133": 0.97}, "stiff_vibrations_per_cm": [1364, 1846, 3708], "bonded_neighbours_Å": {"O130": "H133 0.97, C131 1.34", "O132": "C131 1.20", "H133": "O130 0.97"}, "bader_charges_e": {"O130": -1.15, "O132": -1.21, "H133": 0.59}, "homo_lumo_gap_eV": {"r²SCAN+rVV10": 6.06, "HSE06-D3(BJ)": 7.47}}, {"state": "the path's start", "is": "a minimum", "energy_eV": -0.27, "lengths_Å": {"H133–N122": 1.66, "Si112–O132": 3.5, "O130–H133": 1.03, "Si112–N122": 1.76}, "stiff_vibrations_per_cm": [1322, 1508, 1779, 2621], "bonded_neighbours_Å": {"Si112": "O105 1.67, N122 1.76, C113 1.84, C117 1.85", "N122": "C123 1.47, C121 1.47, Si112 1.76", "O130": "H133 1.03, C131 1.32", "O132": "C131 1.21", "H133": "O130 1.03"}, "bader_charges_e": {"Si112": 3.11, "N122": -1.5, "O130": -1.21, "O132": -1.24, "H133": 0.61, "sum over the atoms from the gas": -0.09}, "gap_eV": {"r²SCAN+rVV10": 4.53, "HSE06-D3(BJ)": 5.46}, "dipole_e_Å": -0.25}, {"state": "saddle 1", "is": "a saddle", "energy_eV": -0.08, "lengths_Å": {"H133–N122": 1.18, "Si112–O132": 2.61, "O130–H133": 1.34, "Si112–N122": 1.83}, "angles_deg": {"O130–H133–N122": 175, "Si112–N122–H133": 106, "N122–Si112–O132": 76}, "imaginary_wavenumber_per_cm": 118, "stiff_vibrations_per_cm": [1473, 1556, 1678, 1706], "bonded_neighbours_Å": {"Si112": "O105 1.69, N122 1.83, C113 1.85, C117 1.85", "N122": "H133 1.18, C123 1.48, C121 1.48, Si112 1.83", "O130": "C131 1.27", "O132": "C131 1.24", "H133": "N122 1.18"}, "bader_charges_e": {"Si112": 3.07, "N122": -1.42, "O130": -1.24, "O132": -1.28, "H133": 0.55}, "gap_eV": {"r²SCAN+rVV10": 4.36, "HSE06-D3(BJ)": 5.39}, "dipole_e_Å": -0.51}, {"state": "intermediate 1", "is": "a minimum", "energy_eV": -0.19, "lengths_Å": {"H133–N122": 1.06, "Si112–O132": 1.97, "O130–H133": 1.63, "Si112–N122": 1.91}}, {"state": "saddle 2", "is": "a saddle", "energy_eV": 0.08, "lengths_Å": {"H133–N122": 1.01, "Si112–O132": 1.87, "O130–H133": 2.7, "Si112–N122": 2.07}, "angles_deg": {"O130–H133–N122": 99, "Si112–N122–H133": 103, "N122–Si112–O132": 80}, "imaginary_wavenumber_per_cm": 36, "stiff_vibrations_per_cm": [1380, 1443, 1705, 3496], "bonded_neighbours_Å": {"Si112": "O105 1.70, O132 1.87, C113 1.86, C117 1.89, N122 2.07", "N122": "H133 1.01, C121 1.48, C123 1.49, Si112 2.07", "O130": "C131 1.22", "O132": "C131 1.30, Si112 1.87", "H133": "N122 1.01"}, "bader_charges_e": {"Si112": 3.1, "N122": -1.19, "O130": -1.25, "O132": -1.37, "H133": 0.39}, "gap_eV": {"r²SCAN+rVV10": 5.4, "HSE06-D3(BJ)": 6.34}, "dipole_e_Å": 0.29}, {"state": "the path's end", "is": "a minimum", "energy_eV": -0.76, "lengths_Å": {"H133–N122": 1.01, "Si112–O132": 1.73, "O130–H133": 4.55, "Si112–N122": 3.68}, "stiff_vibrations_per_cm": [1406, 1479, 1716, 3500], "bonded_neighbours_Å": {"Si112": "O105 1.62, O132 1.73, C113 1.84, C117 1.84", "N122": "H133 1.01, C123 1.45, C121 1.45", "O130": "C131 1.22", "O132": "C131 1.30, Si112 1.73", "H133": "N122 1.01"}, "bader_charges_e": {"Si112": 3.14, "N122": -1.03, "O130": -1.25, "O132": -1.4, "H133": 0.34}, "gap_eV": {"r²SCAN+rVV10": 3.54, "HSE06-D3(BJ)": 4.74}, "dipole_e_Å": 0.56}, {"state": "the surface after the step", "is": "a minimum", "lengths_Å": {"Si112–O132": 1.73}, "stiff_vibrations_per_cm": [1390, 1727], "bonded_neighbours_Å": {"Si112": "O105 1.62, O132 1.73, C117 1.84, C113 1.84", "O130": "C131 1.22", "O132": "C131 1.31, Si112 1.73"}, "bader_charges_e": {"Si112": 3.14, "O130": -1.25, "O132": -1.4}, "gap_eV": {"r²SCAN+rVV10": 5.73, "HSE06-D3(BJ)": 6.92}, "band_edges_from_the_vacuum_eV": {"r²SCAN+rVV10": {"highest_filled": -7.54, "lowest_empty": -1.81}, "HSE06-D3(BJ)": {"highest_filled": -8.25, "lowest_empty": -1.32}}, "dipole_e_Å": 0.44}, {"state": "the leaving gas", "is": "a molecule of C₂H₇N", "lengths_Å": {"H133–N122": 1.01}, "stiff_vibrations_per_cm": [1477, 3516], "bonded_neighbours_Å": {"N122": "H133 1.01, C123 1.45, C121 1.45", "H133": "N122 1.01"}, "bader_charges_e": {"N122": -1.03, "H133": 0.34}, "homo_lumo_gap_eV": {"r²SCAN+rVV10": 5.15, "HSE06-D3(BJ)": 5.61}}]}, "structures": {"about": "Positions in Å of the reacting groups and the atoms that hold them, with the vacuum along +z. The slab is periodic in its plane, so two bonded atoms may be printed a cell apart. The minima and saddles are r²SCAN+rVV10's.", "the path's start": "O105 4.80 11.67 14.21; Si112 5.47 11.85 15.73; C113 7.26 11.39 15.70; C117 4.42 10.79 16.82; C121 6.41 14.46 16.08; N122 5.29 13.53 16.20; C123 4.02 14.18 15.82; H124 7.33 13.99 16.43; H125 6.23 15.34 16.69; H126 6.56 14.80 15.04; H127 3.19 13.48 15.92; H128 4.04 14.55 14.79; H129 3.82 15.03 16.49; O130 5.00 13.66 18.86; C131 5.98 13.01 19.47; O132 6.83 12.36 18.92; H133 5.12 13.53 17.85; H134 5.91 13.13 20.56", "saddle 1": "O105 4.80 11.71 14.25; Si112 5.46 11.72 15.80; C113 7.26 11.43 15.56; C117 4.38 10.49 16.68; C121 6.16 14.40 16.19; N122 5.05 13.43 16.33; C123 3.80 13.98 15.77; H124 7.02 14.02 16.73; H125 5.86 15.35 16.63; H126 6.41 14.55 15.14; H127 3.00 13.24 15.85; H128 3.92 14.27 14.72; H129 3.51 14.86 16.34; O130 4.76 13.32 18.82; C131 5.67 12.48 19.10; O132 6.34 11.85 18.26; H133 4.86 13.37 17.49; H134 5.88 12.33 20.17", "saddle 2": "O105 4.88 11.75 14.30; Si112 4.75 11.43 15.97; C113 6.37 10.61 16.39; C117 3.38 10.14 15.79; C121 6.67 13.69 16.08; N122 5.22 13.43 16.22; C123 4.45 14.43 15.43; H124 7.22 13.12 16.83; H125 6.87 14.76 16.21; H126 6.99 13.39 15.08; H127 3.40 14.17 15.44; H128 4.83 14.45 14.41; H129 4.60 15.42 15.86; O130 2.40 12.83 17.11; C131 3.06 12.24 17.95; O132 4.20 11.67 17.74; H133 4.98 13.59 17.19; H134 2.72 12.16 19.00", "the path's end": "O105 4.86 11.62 14.21; Si112 4.77 11.10 15.74; C113 6.45 10.76 16.40; C117 3.52 9.77 15.97; C121 7.92 14.59 15.77; N122 6.55 14.30 16.15; C123 5.63 15.33 15.70; H124 8.59 13.81 16.14; H125 8.28 15.57 16.12; H126 8.00 14.58 14.68; H127 4.64 15.16 16.11; H128 5.55 15.29 14.61; H129 5.94 16.35 15.97; O130 2.46 13.04 15.42; C131 3.15 13.14 16.43; O132 4.18 12.41 16.71; H133 6.49 14.22 17.16; H134 2.94 13.89 17.20"}, "notes_on_the_results": {"doubts": ["At saddle 2 none of the step's own bonds is clearly forming or breaking: each is either well beyond a bond's length or little changed by the unstable mode, in which H134 moves most. So it's either a very loose saddle or that of another motion on the way, such as a group's turning. Values that rest on it are this path's, and a better path may lie lower."]}, "run_times": ["search for the lowest product with the learned potential PET-MAD and D3(BJ), 2 runs (134 to 139 atoms): 748 to 1,418 s each on 16 vCPUs (AMD EPYC, Intel Xeon).", "first guesses at the step's saddles with the learned potential PET-MAD and D3(BJ), 3 runs (134 to 139 atoms): 404 to 582 s each on 16 vCPUs (AMD EPYC).", "relaxations with a learned potential, and not DFT, 4 runs (124 to 134 atoms): 41 to 60 s each on one shared H100.", "checks of the proposed structures with the learned potential PET-MAD and D3(BJ), 4 runs (134 to 139 atoms): 62 to 446 s each on 8 vCPUs (AMD EPYC).", "r²SCAN+rVV10 relaxation in our DFT code, with the learned potential PET-MAD choosing the steps, 21 runs (112 to 134 atoms): 32 to 172 s each on 16 vCPUs (AMD EPYC, Intel Xeon).", "r²SCAN+rVV10 single point in our DFT code, with a search for lower electronic states, 31 runs (112 to 134 atoms): 43 to 276 s each on 16 vCPUs (AMD EPYC, AMD EPYC 9755, Intel Xeon, Intel Xeon 6975P-C, Intel Xeon Platinum 8259CL).", "r²SCAN+rVV10 relaxation of a molecule in our DFT code, with the learned potential PET-MAD choosing the steps, 5 runs (5 to 27 atoms): 19 to 56 s each on 8 vCPUs (AMD EPYC, Intel Xeon).", "r²SCAN+rVV10 single point of a molecule in our DFT code, with a search for lower electronic states, 5 runs (5 to 27 atoms): 16 to 58 s each on 8 vCPUs (AMD EPYC, Intel Xeon).", "search for the step's paths with the learned potential PET-MAD and D3(BJ), 2 runs (134 atoms): 4,845 to 5,374 s each on 16 vCPUs (Intel Xeon).", "searches for saddles and their ends with a learned potential, and not DFT, 6 runs (134 atoms): 23 to 309 s each on one shared H100.", "turning groups about their bonds, with no energies, 2 runs: 3 s each on 4 vCPUs (AMD EPYC).", "r²SCAN+rVV10 search for saddles and their ends in our DFT code, with the learned potential PET-MAD choosing the steps, 4 runs (134 atoms): 1,595 to 2,460 s each on 16 vCPUs (Intel Xeon).", "rev-vdW-DF2 single point of a molecule in our DFT code, with a search for lower electronic states, 2 runs (5 to 10 atoms): 10 to 33 s each on 8 vCPUs (AMD EPYC, Intel Xeon).", "RPBE single point of a molecule in our DFT code, with a search for lower electronic states, 2 runs (5 to 10 atoms): 7 to 15 s each on 8 vCPUs (AMD EPYC).", "HSE06-D3(BJ) single point of a molecule in our DFT code, with a search for lower electronic states, 2 runs (5 to 10 atoms): 16 to 33 s each on 8 vCPUs (AMD EPYC).", "ωB97M-V single point of a molecule in our DFT code, with a search for lower electronic states, 2 runs (5 to 10 atoms): 42 to 94 s each on 8 vCPUs (AMD EPYC).", "rev-vdW-DF2 single point in our DFT code, with a search for lower electronic states (129 atoms): 66 s on 16 vCPUs (AMD EPYC).", "RPBE single point in our DFT code, with a search for lower electronic states (129 atoms): 40 s on 16 vCPUs (AMD EPYC).", "HSE06-D3(BJ) single point in our DFT code, with a search for lower electronic states (129 atoms): 14 s on one H200.", "ωB97M-V single point in our DFT code, with a search for lower electronic states (129 atoms): 25 s on one H200.", "rev-vdW-DF2 single points on 5 structures in our DFT code, with a search for lower electronic states, 2 runs (134 atoms): 291 to 328 s each on 16 vCPUs (Intel Xeon, Intel Xeon 6975P-C).", "RPBE single points on 5 structures in our DFT code, with a search for lower electronic states, 2 runs (134 atoms): 137 to 414 s each on 16 vCPUs (AMD EPYC, Intel Xeon).", "HSE06-D3(BJ) single points on 5 structures in our DFT code, with a search for lower electronic states (134 atoms): 3,585 s on 16 vCPUs (Intel Xeon).", "ωB97M-V single points on 5 structures in our DFT code, with a search for lower electronic states (134 atoms): 6,129 s on 16 vCPUs (Intel Xeon).", "r²SCAN+rVV10 force constants by finite differences in our DFT code, 11 runs (124 to 134 atoms): 293 to 1,629 s each on 16 vCPUs (AMD EPYC, Intel Xeon).", "r²SCAN+rVV10 force constants by finite differences in our DFT code, 2 runs (5 to 10 atoms): 130 to 172 s each on 8 vCPUs (AMD EPYC, Intel Xeon).", "HSE06-D3(BJ) single points on 5 structures in our DFT code, with a search for lower electronic states (134 atoms): 68 s on one H100.", "ωB97M-V single points on 5 structures in our DFT code, with a search for lower electronic states (134 atoms): 147 s on one H100.", "single points of a molecule or a capped cluster in HSE06-D3(BJ), ωB97M-V, r²SCAN+rVV10, in a triple-zeta basis, in our DFT code, 8 runs (5 to 25 atoms): 8 to 76 s each on 8 vCPUs (AMD EPYC, Intel Xeon).", "CCSD(T) of a molecule or a capped cluster in a triple-zeta basis, with MP2 in a quadruple-zeta one, in our DFT code, 2 runs (15 to 20 atoms): 69 to 85 s each on 16 vCPUs (AMD EPYC, Intel Xeon).", "CCSD(T) of a molecule or a capped cluster in a triple-zeta basis, with MP2 in a quadruple-zeta one, in our DFT code, 2 runs (5 to 10 atoms): 14 to 21 s each on 8 vCPUs (AMD EPYC, Intel Xeon).", "CCSD(T) of a molecule or a capped cluster in a triple-zeta basis, with MP2 in a quadruple-zeta one, in our DFT code, 4 runs (25 atoms): 187 to 285 s each on 32 vCPUs (AMD EPYC, Intel Xeon)."]}